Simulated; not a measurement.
{"formula": "Na14Mg2Te9", "space_group": "P-3", "property": "point defect", "of": {"defect": "Mg vacancy"}, "method": {"name": "r²SCAN+rVV10 supercell at one k-point, searched from several starting structures in PBEsol, corrected for its size, and set against HSE06's band edges", "program": "VASP 6.6.1, with our DFT code for the band edges and the permittivity, and pydefect 0.10.1 for the correction", "known_error": "This sort of defect wasn't checked systematically, but donors' levels deeper than 0.1 eV were 0.4 eV from measured ones on average, and anion vacancies' 0.6 eV, and localised holes were up to 0.8 eV too deep; formation energies were 0.5 eV off for Schottky and Frenkel pairs, nearly all in halides, and a like calculation of neutral oxygen vacancies was 0.8 eV off."}, "notes": ["Charges from +4 to −2 were calculated, in a supercell of 75 atoms whose images lie 15.1 Å apart. There, at one mean-value k-point, away from Γ, VASP relaxed 43 defect structures with PBEsol, and then, with r²SCAN+rVV10, the best at each charge that the defect held. A relaxation stops, often at its first step in the second functional, once it is predicted to gain under 4 meV more in the first or 8 meV in the second, and that gain is counted. One that runs out of steps may have up to 50 meV left. The size correction (after Kumagai and Oba) uses a static permittivity of 6.5 to 6.7 by axis.", "At a charge of 0 or above, the vacancy's holes can bond the anions around it in many ways. So further starting structures brought those anions together, or moved one towards the empty site. The most promising new structures, if any, were also relaxed in r²SCAN+rVV10, and count where it finds them clearly lower. A still lower one isn't ruled out.", "The remaining notes are on the crystal's structure and ground state.", "The gap in r²SCAN+rVV10 is typically 20 to 30% too narrow, by our tests.", "With spin–orbit coupling a gap in r²SCAN+rVV10 is usually too narrow, so it needn't be nearer the real one than the gap without."], "caution": "Some of these results are doubtful; see the notes after them.", "values": {"host_band_gap_eV": 3.03, "stable_charges": [2, -1, -2], "further_charges_may_be_stable": true, "transition_levels": [{"charges": "+2/-1", "above_valence_band_eV": null, "below_conduction_band_eV": null}, {"charges": "-1/-2", "above_valence_band_eV": 1.87, "below_conduction_band_eV": 1.16, "kind": "hole localised at the defect"}], "formation_energy_with_fermi_level_at_valence_band_top_eV": {"+3": 1.35, "+2": 1.04, "+1": 1.82, "0": 2.34, "-1": 2.92, "-2": 4.79}, "formation_energy_with_fermi_level_in_mid_gap_eV": 1.4, "growth_for_these_energies": {"favours_the_defect": "most", "chemical_potentials_from_elements_at_0_K_eV": {"Mg": -2.04}, "in_equilibrium_with": ["the phases into which the crystal would decompose, in its place", "solid Na₂Te from the Materials Project", "solid Na₆MgTe₄ (structure by analogy)", "solid NaTe₃ from the Materials Project"]}, "opposite_growth": {"chemical_potentials_from_elements_at_0_K_eV": {"Mg": 0.0}, "in_equilibrium_with": ["the phases into which the crystal would decompose, in its place", "elemental Mg"], "adds_to_formation_energy_eV": 2.04}, "unpaired_electrons": {"+2": 0, "-1": 1, "-2": 0}, "capture_of_a_carrier": {"charge_before": -1, "captures": "electron", "zero_phonon_line_eV": 1.16, "relaxation_energy_eV": 0.51, "mean_phonon_energy_meV": 19, "huang_rhys_factor": 27.3, "classical_barrier_to_nonradiative_capture_eV": 0.21, "emission_peak_if_radiative_eV": 0.65, "emission_width_at_300_K_eV": 0.39}}, "structure": {"cell": {"a": 8.786, "c": 12.303}, "sites": [["Na", "2c", 0, 0, 0.251], ["Na", "6g", 0.0241, 0.3498, 0.0891], ["Na", "6g", 0.0538, 0.682, 0.4078], ["Mg", "2d", "1/3", "2/3", 0.7422], ["Te", "1a", 0, 0, 0], ["Te", "2d", "1/3", "2/3", 0.9715], ["Te", "6g", 0.0465, 0.6938, 0.6629]], "relaxed_in": "r²SCAN+rVV10", "starting_structure": "a calculated one from the Alexandria database"}, "ground_state": {"method": "r²SCAN+rVV10", "program": "our DFT code", "energy_above_hull_meV_per_atom": 7, "magnetic_order": "none"}, "notes_on_the_results": {"notes": ["Aligned by the mean electrostatic potential, HSE06's valence-band top lies 0.27 eV below r²SCAN+rVV10's, and its conduction-band bottom 0.04 eV above r²SCAN+rVV10's, whose gap is 2.72 eV with the supercell's settings. These values leave out spin–orbit coupling, which narrows the ground state's gap by 0.23 eV. Unless it is said below, a deep level stays put while those edges move, so its depth changes by that edge's shift.", "The level (+2/−1) isn't settled, since if the localised hole comes out too deep, it comes out too near the valence band. The crossing (+2/−2) doesn't depend on that, and lies 0.94 eV above the valence-band top. At the level (−1/−2) the hole is localised on a single Te (one with 6 Na neighbours). Its energy is taken from the orbital that it empties, in the distorted cell with that orbital filled, since r²SCAN would spread it out, and moves with the valence-band top from r²SCAN to HSE06.", "At a charge of −2, its 4 nearest Te (at first 2.82 Å away) move by 0.2 to 0.5 Å outwards. At a charge of +2, one Te atom nearby moves 3.5 Å, into the empty site, and then has 3 Te at 2.96 to 3.00 Å and 3 Na at 3.35 to 3.49 Å. At a charge of −1 the defect has the localised hole. 82% of its orbital is on one Te. The Te's 6 bonds to Na, of 2.95 to 3.06 Å, lengthen by 0.18 Å. The Te moves 0.20 Å relative to those neighbours.", "At a charge of 0 it or the atoms near it can rearrange, but the best such structure that was found misses being stable by 0.05 eV where it comes nearest: one Te atom nearby moves 1.0 Å towards the site, and then has 1 Te at 2.88 Å and 5 Na at 3.12 to 3.37 Å, while one other Te atom moves 0.8 Å towards the site.", "These energies put the crystal 7 meV per atom above its competing phases of other formulas, which is within the functional's error, so it is taken as level with them, which narrows the chemical potentials' range or fixes them.", "At a charge of −1 the defect can capture an electron from the conduction-band bottom, which frees 1.16 eV. The atoms then move, by 5.2 amu^½ Å in mass-weighted distance, and give 0.51 eV to phonons, so the emission peaks at 0.65 eV. Of that relaxation, 0.16 eV is the correction for the cell's size, mostly for the ions' polarisation beyond it. The motion and its forces are only those within the cell. By the forces that set off that motion, the phonons' mean energy is 19 meV, and so the Huang–Rhys factor is 27. That makes the band 0.23 eV wide at half its height in the cold, and 0.39 eV at 300 K. The two states' parabolas cross 0.21 eV up, which is the classical barrier to capture without light. Any error in HSE06's gap passes into these energies. Stiff modes rule the phonons' mean energy, so the Huang–Rhys factor is a lower bound. In our tests in GaN, this method's emission peaks were 0.15 to 0.9 eV too low.", "With the Fermi level at the conduction-band bottom, Na on Mg's site and a distant vacancy of Na together cost 1.0 eV less, so there this vacancy may turn into such a pair. By this method a hole also traps itself in the perfect crystal, by 0.22 eV, so no more than the rest of its depth binds it to the defect.", "These numbers aren't settled, and are only for information. Counted from the valence-band top, the runs put the level (+2/−1) at 0.62 eV.", "With the Fermi level at the valence-band top, the formation energy is 2.25 eV at a charge of +4. By these runs that charge is never stable, and in a larger cell the defect may not keep it.", "With the Fermi level less than 0.63 eV below the conduction-band bottom its energy is below zero, so it would form until it had pushed the Fermi level back.", "The size correction reaches 1.8 eV, so the energy at a charge of +3 is less sure. At a charge of +2 it has in effect become Te on Mg's site beside a vacancy of Te. No barrier to that change was calculated, so a plain vacancy may persist, with other levels. Only the nearest neighbours are listed, so longer bonds may be left out. HSE06 often makes so wide a gap too narrow, by a few tenths of an eV or, in the widest, by over 2 eV, so levels may lie further from one edge or both than is given, and one just inside the true gap may be missed. The edges' error also passes into the formation energies of charged states, and of those with a shallow or localised carrier.", "The remaining notes are on the crystal's structure and ground state.", "The ground state's band edges weren't searched for again with spin–orbit coupling, so its gap with that may be too wide."]}, "run_times": {"this_property": ["Our DFT code, r²SCAN single point (25 atoms, 18 k-points): 22 s on 4 vCPUs (Intel Xeon).", "Our DFT code, r²SCAN single point (25 atoms, 48 k-points): 14 s on 16 vCPUs (Intel Xeon).", "Our DFT code, r²SCAN single point with band energies, 3 runs (25 atoms): from 15 s (24 k-points, bands at 4 k-points) to 28 s (18 k-points, bands at 37 k-points) on 16 vCPUs (Intel Xeon), summing to 67 s.", "Our DFT code, HSE06 single point with band energies (25 atoms, 18 k-points, bands at 2 k-points): 3.5 min on 32 vCPUs (Intel Xeon).", "Our DFT code, r²SCAN DFPT Γ-point phonons, permittivity and Born charges with their ground state (25 atoms, 18 k-points, further k-points of its own for the field's response): 3.1 min on 16 vCPUs (Intel Xeon).", "pydefect, finite-size charge corrections, 48 runs: 1 to 5 s each on 4 vCPUs, summing to 1.9 min.", "Its runs, timed or not, include those on the perfect crystal, and any on an element, but not those behind its hull of competing phases."]}}